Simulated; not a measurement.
{"formula": "LaNi6As4", "space_group": "P-6m2", "property": "electric field gradients and quadrupole couplings", "method": {"name": "r²SCAN", "program": "our DFT code", "known_error": "In our tests on 74 crystals, 83 quadrupole couplings of various elements lay typically 10% from the measured ones, and within 25% four times in five, though small ones can be far off."}, "notes": ["The gradients are for atoms at rest. Vzz is the tensor's principal value of largest size. A coupling is the size of eQVzz/h, for the isotope's tabulated quadrupole moment Q (Stone, IAEA, INDC(NDS)-0833, 2021). A site's number counts its element's sites in the structure's order."], "caution": "Some of these results are doubtful; see the notes after them.", "values": {"sites": {"La": {"Vzz_1e21_V_per_m2": -6.64, "asymmetry": 0.0, "isotope": "139La", "quadrupole_coupling_size_MHz": 33.1, "highest_NQR_line_MHz": 7.09}, "Ni1": {"Vzz_1e21_V_per_m2": 4.14, "asymmetry": 0.49, "isotope": "61Ni", "quadrupole_coupling_size_MHz": 16.2, "highest_NQR_line_MHz": 8.42}, "Ni2": {"Vzz_1e21_V_per_m2": 1.7, "asymmetry": 0.86, "isotope": "61Ni", "quadrupole_coupling_size_MHz": 6.68, "highest_NQR_line_MHz": 3.73}, "As1": {"Vzz_1e21_V_per_m2": -2.87, "asymmetry": 0.0, "Vzz_axis": "along c", "isotope": "75As", "quadrupole_coupling_size_MHz": 21.6, "highest_NQR_line_MHz": 10.8}, "As2": {"Vzz_1e21_V_per_m2": 3.37, "asymmetry": 0.57, "Vzz_axis": "at right angles to c", "isotope": "75As", "quadrupole_coupling_size_MHz": 25.3, "highest_NQR_line_MHz": 13.3}}}, "structure": {"cell": {"a": 6.838, "c": 3.851}, "sites": [["La", "1a", 0, 0, 0], ["Ni", "3j", 0.5397, 0.4603, 0], ["Ni", "3k", 0.2072, 0.7928, 0.5], ["As", "1c", "1/3", "2/3", 0], ["As", "3k", 0.8084, 0.1916, 0.5]], "relaxed_in": "r²SCAN", "starting_structure": "a guess, made by putting other elements into a known structure and scaling its cell"}, "ground_state": {"method": "r²SCAN", "program": "our DFT code", "energy_above_hull_meV_per_atom": 115, "magnetic_order": "none"}, "notes_on_the_results": {"notes": ["By Löwdin's projections, As1's p orbital along the axis of Vzz holds 1.36 electrons, and the two across it 1.31 each on average; As2's p orbital along the axis of Vzz holds 1.16 electrons, and the two across it 1.29 each on average. These counts move charge from anions to cations, so they compare only between sites with like neighbours, and to about 0.03 electron. In our tests an imbalance of under 0.2 electron followed the gradient poorly.", "The gradient at Ni1 and Ni2 is less sure than the known error says. In our repeats of gradients over 0.3 × 10²¹ V/m² that passed our other checks, our DFT code's and VASP's sizes differed by over a quarter at 17 of 48 sites of Ni and 12 of 44 of Ir, against 4% of all others.", "At La, Ni1 and Ni2, a coarser mesh of k-points may change the gradient by up to a quarter, or by 0.04 × 10²¹ V/m² where it is small.", "Where the asymmetry is near 1, Vzz's sign and axis say little."]}, "run_times": {"this_property": ["Our DFT code, r²SCAN single point with electric field gradients (11 atoms, 1,700 k-points): 22 s on 16 vCPUs (AMD EPYC).", "Our DFT code, r²SCAN single point with electric field gradients (11 atoms, 832 k-points): 52 s on 4 vCPUs (AMD EPYC).", "Our DFT code, r²SCAN single point (11 atoms, 832 k-points): 70 s on 4 vCPUs (AMD EPYC).", "Together these used 14 vCPU-minutes."]}}